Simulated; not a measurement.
{"material": "amorphous Sb₃₉As₂₂Te₃₉", "family": "selector and phase-change alloys", "design": {"base": "Te", "second": "As", "second_percent": 22, "third": "Sb", "third_percent": 39, "fourth": null, "fourth_percent": 0}, "nominal_atomic_percent": {"As": 22.0, "Sb": 39.0, "Te": 39.0}, "method": "A learned potential (a NEP) cooled 6 melts of about 100 atoms (starting temperature 1200 K) at 0.7 to 2.1 K/ps, under 0.3 GPa, and another, PET-MAD, annealed them. r²SCAN+rVV10 then relaxed each glass's atoms and volume at 0 K. The melts were cooled under a load, which was chosen to bring six trial glasses near their measured densities. So fast a quench leaves more disorder than a real glass has, and the composition may really crystallise or unmix. The cells were relaxed in r²SCAN+rVV10 at one k-point, without spin, first by VASP and then more tightly by our DFT code, which moved a cell's atoms by up to 0.90 Å. The density, the neighbours, the spectrum and HSE06's levels are our DFT code's, of the cells as it left them. The moduli, the formation energy and any dielectric constant are VASP's, of the cells as VASP had left them. A cell counts as relaxed if no force is over 0.15 eV/Å. A learned potential proposes how the ions follow a strain or a field, and directions in which it slides are pinned. That can leave one cell's modulus a fifth too high. The moduli are Voigt's averages, an upper bound. Neighbours are counted within 0.4 Å of the sum of their covalent radii but not across four-membered rings, and their means are over the atoms. The mean bond length averages each kind of bond's median. The formation energy is from the elements' crystals and molecules, whose runs had their own cutoff and k-meshes, with no correction. The electrons' responses are plain r²SCAN's. The spectrum is our DFT code's, of independent electrons on a 2×2×2 mesh, with the empty bands raised by HSE06's shift. Tauc's line is fitted where α is 100,000 to 400,000 per cm. The index is at 1550 nm, from that spectrum alone. The index leaves out the defects' absorption, below the Tauc gap or under 0.25 eV in r²SCAN. A nearly gapless cell's index can be a fifth from the others'. In plain r²SCAN the mean gap of the cells is 0.52 eV at Γ, but 0.28 eV on the spectrum's mesh, so a gap at Γ can overstate a cell's band gap.", "check_against_measurements": {"summary": "Against measurements on chalcogenide films and glasses, this method's mean error, and its root-mean-square error in a change, were: density 3% low and 4% (32 cases, and 1 with no value); Young's modulus 14% low and 20% (32 cases); index 7% high and 11% (18 cases); dielectric constant κ 4% high and 24% (8 cases, and 2 with no value); Tauc gap 22% low and 29% (27 cases). Over amorphous materials of all sorts, they were 1% high and 2% for 50 bond lengths, and 1% high and 13% for 53 coordination numbers. Between like materials the Tauc gap did no better than predicting no change. There were too few cases to judge dielectric constant κ. No formation energy or thermal conductivity was compared. The check didn't have our DFT code's relaxation, spectra and levels, so the errors with those are untested.", "properties": {"density": {"bar": "met", "least_change_taken_as_resolved": "10%"}, "Young's modulus": {"bar": "missed, with an error in a change of 20%, against a bar of 13% and 44% for predicting no change", "least_change_taken_as_resolved": "22%"}, "refractive index": {"bar": "missed, with an error in a change of 11%, against a bar of 3.5% and 22% for predicting no change", "least_change_taken_as_resolved": "13%"}, "mean bond length": {"bar": "missed, with an error in a change of 2.7% among films, against a bar of 2% and 22% for predicting no change", "least_change_taken_as_resolved": "4%"}, "mean coordination number": {"bar": "missed, with an error in a change of 13% (15% among films), against a bar of 10% and 69% for predicting no change", "least_change_taken_as_resolved": "17%"}}, "failed": {"Tauc gap, between like materials": "an error in a change of 29%, against a bar of 9% and 24% for predicting no change"}}, "density_g_per_cm3": {"mean": 5.784, "standard_error": 0.033, "cells": 6}, "youngs_modulus_gpa": null, "refractive_index": {"mean": 5.141, "standard_error": 0.123, "cells": 6}, "tauc_gap_ev": {"mean": 0.513, "standard_error": 0.087, "cells": 6}, "mean_coordination": {"mean": 2.753, "standard_error": 0.036, "cells": 6}, "mean_bond_length_angstrom": {"mean": 2.789, "standard_error": 0.006, "cells": 6}, "formation_energy_ev_per_atom": {"mean": 0.058, "standard_error": 0.003, "cells": 6}, "reuss_lower_bound_on_youngs_modulus_gpa": null, "neighbours": {"As": {"As": {"number": 1.076, "median_distance_angstrom": 2.479}, "Sb": {"number": 1.47, "median_distance_angstrom": 2.707}, "Te": {"number": 0.515, "median_distance_angstrom": 2.651}}, "Sb": {"As": {"number": 0.829, "median_distance_angstrom": 2.707}, "Sb": {"number": 0.581, "median_distance_angstrom": 2.921}, "Te": {"number": 1.791, "median_distance_angstrom": 2.881}}, "Te": {"As": {"number": 0.291, "median_distance_angstrom": 2.651}, "Sb": {"number": 1.791, "median_distance_angstrom": 2.881}, "Te": {"number": 0.051, "median_distance_angstrom": 2.803}}}, "spectrum": {"note": "Near and below the gap it includes the defect states that so fast a quench leaves. There one cell's transition can dominate, and so coarse a mesh can exaggerate it. Points that those lowest transitions dominate are left out.", "photon_energy_ev": [1.0, 1.5, 2.0, 2.5, 3.0, 3.5], "epsilon_2": [10.554, 17.87, 22.252, 22.346, 20.076, 16.909]}, "each_cells_hse06_gap_between_levels_at_gamma_ev": [0.841, 0.837, 0.664, 0.922, 0.464, 0.619], "hse06_shift_of_the_spectrum_ev": 0.243, "each_cells_refractive_index": [5.02, 4.949, 5.062, 4.984, 5.813, 5.122], "notes_on_the_results": {"why_null": "Values of youngs_modulus_gpa and reuss_lower_bound_on_youngs_modulus_gpa that aren't known to be sound are left out.", "remarks": ["3 of the 6 melts showed Bragg peaks at first, and ended amorphous only when cooled again, faster.", "Cell 1 gave no response to a field. As VASP had left it, its Born charges missed their sum rule by over 0.1 e an atom, as a stalled run's can, and it is left out.", "Cell 3 gave no response to a field. As VASP had left it, its gap in r²SCAN is under 0.25 eV, which is too narrow for a finite field.", "Cell 4 gave no response to a field. As VASP had left it, its Born charges missed their sum rule by over 0.1 e an atom, as a stalled run's can, and it is left out.", "HSE06's highest filled and lowest empty levels at Γ may be a defect's.", "HSE06's shift is how much further apart it puts the six levels on each side of the gap, on average, than r²SCAN does.", "Tauc's line is fitted to the cells' mean r²SCAN spectrum of independent electrons, raised by HSE06's shift, where α is 100,000 to 400,000 cm⁻¹.", "The cells that have a spectrum have a mean density of 5.784 g/cm³.", "These cells' mean spectrum absorbs at the index's wavelength (α is about 60,000 cm⁻¹), so that figure is the real part."]}, "run_times": ["melt and quench on a learned NEP in LAMMPS, and an anneal on PET-MAD-S 1.6, 6 runs (98 to 102 atoms): 702 to 991 s each on 4 vCPUs (Intel Xeon).", "r²SCAN+rVV10 relaxation in our DFT code, 6 runs (98 to 102 atoms): 62 to 469 s each on 8 vCPUs (AMD EPYC, Intel Xeon).", "r²SCAN optical spectrum and HSE06 levels in our DFT code, 6 runs (98 to 102 atoms): 111 to 145 s each on 16 vCPUs (AMD EPYC)."]}